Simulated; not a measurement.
{"material": "amorphous Zr₂Al₂O₇", "defect": "O vacancy", "method": "These results are calculated by density functional theory, in the hybrid HSE06 unless a key names another functional. The film is modelled by 6 periodic cells, with no surface, which were chosen from 8 for a low energy and a wide gap. First the learned potential PET-MAD-S 1.6 quenched them from the melt at about 60 K/ps, with springs to keep hot anions from pairing. r²SCAN then aged each by keeping whichever of over 100 local disturbances lowered it, and r²SCAN+rVV10 relaxed it to zero stress. Plain r²SCAN then relaxed its atoms once more. Each site is a random O atom of a cell. The film only relaxes about the defect, and isn't melted or annealed with it. The search can move the defect by a bond or more, and to another place at each charge. Our plane-wave PAW DFT code relaxed each charge at fixed volume and spin, first in r²SCAN (500 eV) from distorted starts and from the neighbouring charges' structures, and then in HSE06 (450 eV) from the best of those, at Γ. Spin–orbit coupling and zero-point motion are left out. Charged cells have Kumagai and Oba's correction, and vertical levels that of Gake et al., both in our own code, with the film's dielectric constants from perturbation theory in r²SCAN, at Γ in one to three of its cells.", "known_error": "In our tests, mostly on vacancies, H and main-group guests in oxides and nitrides, a site's thermodynamic level in HSE06 moved by 0.05 eV in VASP at the same structures (root mean square), by 0.2 in a cell four times as large, and by 0.2 with 60% more starts, which moved a mean of six sites by 0.1. Most hardly moved, and a few by 1 eV or more. Those starts moved HSE06's vertical levels by 0.4 eV, and formation energies in both HSE06 and r²SCAN by 0.2, apart from two sites in Si₃N₄. Where we compared them, HSE06's gaps of such cells lay from about 1.5 eV under measured ones (SiO₂ and AlN) to about 1 over (Nb₂O₅), so whether a level near an edge is in a real film's gap isn't settled.", "check_against_measurements": "In HSE06, eleven vertical levels in amorphous oxides were 0.9 eV from measured absorption, photoemission and detrapping energies (root mean square), which misses our bar of 0.6, though an absorption also has the attraction that these leave out. The error in a change was 1.2 eV, against 2.1 for predicting none. HSE06's thermodynamic levels in two silicate glasses failed against redox potentials in melts: under 80% of pairs were in order, and changes were worse than predicting none. A melt compensates each charge and these cells don't, and the errors follow the defect's charge, by about 1 eV for each unit.", "definitions": "A level is the Fermi level at which two relaxed charges are equal in energy, whatever barrier lies between them. A vertical level keeps the atoms of its first charge, and has no attraction between electron and hole. Each method's edges are its own highest filled and lowest empty levels of the same cell with nothing added. They can be tail states, and they and the film's own traps can lie on the miscoordinated atoms that a fast quench leaves. U is the level at which a charge gains an electron less that at which it loses one. It is given only at sites where every carrier is on or beside the defect, so its mean needn't be the difference of the mean levels. A carrier counts as spread if under about half of it lies in a sphere of 15 atoms' volume. So small a cell can't hold a shallow, hydrogen-like state. A state with no unpaired electron is spin-restricted. Each method has its own state of each charge, which is the lowest that it found, except that one with a spread carrier has to be 0.7 eV lower to count, and one with a carrier trapped elsewhere 0.5 eV. Charges that weren't tried can be lower, as the film itself can trap further carriers. A bond is any contact within 0.45 Å of the covalent radii's sum that no third atom bridges at over 80°. Formation energies have the Fermi level at the method's own valence edge, and exchange atoms with O₂ molecules. They leave out what the glass itself gained, where undoing the defect shows a gain. That as first relaxed is of the vacancy where it was made, with no search. An atom's spin or share is that in its Voronoi cell.", "charges_tried": ["+2", "+1", "0", "−1", "−2"], "site": "3 of 6", "place_angstrom": [3.86, 4.81, 5.86], "bonds_of_the_O_that_was_there_in_r2scan": "Al at 1.96, Zr at 2.01, Zr at 2.10 Å", "the_host_cells_atoms_by_number_of_bonds_in_r2scan": {"Al": {"4": 6, "5": 11, "6": 3}, "O": {"2": 1, "3": 41, "4": 27, "5": 1}, "Zr": {"6": 5, "7": 9, "8": 6}}, "structure_before_relaxing_made_from_the_r2scan_host": {"lattice_angstrom": [[10.714, -0.112, -0.117], [-0.111, 10.955, 0.181], [-0.117, 0.184, 10.579]], "positions_angstrom": {"Al1": [8.22, 5.97, 4.53], "Al2": [-0.12, 9.54, 8.45], "Al3": [1.67, 11.92, 8.99], "Al4": [3.03, 5.37, 9.95], "Al5": [2.36, 6.04, 5.57], "Al6": [3.88, 1.42, 3.73], "Al7": [2.24, 8.37, 7.06], "Al8": [3.09, 9.42, 4.25], "Al9": [5.32, 5.04, 1.35], "Al10": [0.44, 10.5, 5.94], "Al11": [8.19, 6.18, 1.5], "Al12": [6.21, 10.92, 4.42], "Al13": [10.07, 7.25, 6.2], "Al14": [9.05, 4.87, 7.51], "Al15": [2.43, 8.72, 9.98], "Al16": [0.48, 9.7, 2.77], "Al17": [6.4, 0.67, 9.99], "Al18": [9.58, 0.92, 4.0], "Al19": [8.04, 8.99, 10.18], "Al20": [10.27, 1.46, 7.39], "O21": [3.46, 7.43, 6.14], "O22": [1.35, 4.75, 6.34], "O23": [5.18, 2.95, 7.46], "O24": [4.55, 4.38, 10.53], "O25": [7.58, 3.0, 1.59], "O26": [10.49, 10.19, 4.18], "O27": [0.03, 1.33, 9.42], "O28": [7.52, 8.66, 8.51], "O29": [3.18, 10.85, 3.2], "O30": [9.52, 5.05, 0.88], "O31": [9.71, 9.64, 9.77], "O32": [1.08, 7.31, 6.11], "O33": [3.54, 7.08, 9.63], "O34": [7.69, 10.77, 10.78], "O35": [8.66, 0.64, 7.5], "O36": [5.28, 4.23, 2.88], "O37": [8.04, 10.95, 4.48], "O38": [4.25, 8.09, 3.63], "O39": [9.62, 4.55, 9.16], "O40": [3.62, 9.01, 1.01], "O41": [9.45, 2.41, 0.06], "O42": [1.24, 5.3, 9.75], "O43": [9.86, 9.13, 6.68], "O44": [9.32, 5.28, 5.77], "O45": [4.66, 10.03, 5.07], "O46": [3.22, 2.28, 2.34], "O47": [9.79, 1.19, 2.27], "O48": [10.56, 1.17, 5.52], "O49": [6.85, 3.41, 5.56], "O50": [5.54, 9.14, 7.09], "O51": [0.85, 3.25, 1.36], "O52": [8.86, 7.26, 0.18], "O53": [2.43, 5.87, 3.78], "O54": [8.99, 2.66, 4.07], "O55": [9.31, 3.02, 7.04], "O56": [4.94, 0.8, 0.14], "O57": [1.74, 8.62, 3.27], "O58": [7.41, 7.53, 2.46], "O59": [2.77, 5.2, 1.28], "O60": [2.07, 10.51, 10.01], "O61": [8.18, 5.06, 3.06], "O62": [6.55, 6.13, 5.12], "O63": [6.73, 2.38, 9.48], "O64": [6.9, 5.35, 0.56], "O65": [1.14, 8.31, 8.6], "O66": [1.11, 2.54, 7.71], "O67": [3.78, 1.5, 5.49], "O68": [9.22, 7.45, 4.58], "O69": [6.28, -2.27, 10.36], "O70": [6.42, 0.61, 5.99], "O71": [7.17, 8.8, 5.33], "O72": [0.19, 4.42, 3.54], "O73": [3.35, 1.3, 7.99], "O74": [9.58, 9.36, 1.94], "O75": [1.88, 2.93, 4.71], "O76": [3.47, 9.21, 8.28], "O77": [1.38, 7.54, 0.54], "O78": [9.65, 6.64, 7.86], "O79": [4.77, 6.65, 1.66], "O80": [1.06, -0.05, 1.41], "O81": [2.39, 2.13, 10.19], "O82": [5.61, 6.62, 7.51], "O83": [6.43, 9.87, 2.97], "O84": [0.66, 10.96, 7.73], "O85": [7.36, 4.45, 8.02], "O86": [3.2, 4.16, 8.53], "O87": [5.94, 11.2, 8.5], "O88": [2.13, 9.81, 5.86], "O89": [5.67, 1.46, 3.52], "Zr90": [3.04, 0.32, 0.98], "Zr91": [10.71, 3.5, 5.26], "Zr92": [9.77, 0.45, 11.0], "Zr93": [5.72, 4.83, 6.61], "Zr94": [4.5, 0.0, 6.83], "Zr95": [7.2, 2.18, 7.24], "Zr96": [2.76, 7.1, 2.16], "Zr97": [7.54, 9.91, 7.02], "Zr98": [5.23, 8.06, 8.8], "Zr99": [9.63, 3.32, 2.13], "Zr100": [2.14, 3.94, 2.8], "Zr101": [8.36, 9.04, 3.54], "Zr102": [10.45, 6.58, 9.86], "Zr103": [5.53, 8.5, 1.83], "Zr104": [5.37, 7.84, 5.46], "Zr105": [7.83, 4.01, 10.19], "Zr106": [4.36, 2.7, 9.4], "Zr107": [0.49, 3.38, 9.95], "Zr108": [6.79, 3.18, 3.46], "Zr109": [2.87, 3.12, 6.61]}}, "gap_in_hse06_ev": 5.06, "gap_in_r2scan_ev": 3.94, "levels": [{"charges": "+2/+1", "above_valence_edge_in_hse06_ev": 3.57, "below_conduction_edge_in_hse06_ev": 1.5, "above_valence_edge_in_r2scan_ev": 2.78}, {"charges": "+1/0", "above_valence_edge_in_hse06_ev": 4.11, "below_conduction_edge_in_hse06_ev": 0.95, "above_valence_edge_in_r2scan_ev": 3.37}, {"charges": "0/−1", "above_valence_edge_in_hse06_ev": 4.53, "below_conduction_edge_in_hse06_ev": 0.54, "above_valence_edge_in_r2scan_ev": 3.77}, {"charges": "−1/−2", "above_valence_edge_in_hse06_ev": 5.07, "below_conduction_edge_in_hse06_ev": 0.0, "above_valence_edge_in_r2scan_ev": 4.19, "notes_on_hse06": ["Here it lies above the conduction edge, so charge −2 is at best metastable."]}], "vertical_levels": [{"from_charge": "+1", "to_charge": "+2", "above_valence_edge_in_hse06_ev": 2.18, "below_conduction_edge_in_hse06_ev": 2.88}, {"from_charge": "+1", "to_charge": "0", "above_valence_edge_in_hse06_ev": 4.96, "below_conduction_edge_in_hse06_ev": 0.1}, {"from_charge": "0", "to_charge": "+1", "above_valence_edge_in_hse06_ev": 3.15, "below_conduction_edge_in_hse06_ev": 1.91}, {"from_charge": "−1", "to_charge": "0", "above_valence_edge_in_hse06_ev": 3.49, "below_conduction_edge_in_hse06_ev": 1.57}, {"from_charge": "−2", "to_charge": "−1", "above_valence_edge_in_hse06_ev": 4.15, "below_conduction_edge_in_hse06_ev": 0.91}], "u_by_charge_in_hse06_ev": {"+1": 0.54, "0": 0.42, "−1": 0.54}, "neutral_formation_energy_as_first_relaxed_in_hse06_ev": 6.45, "neutral_formation_energy_as_first_relaxed_in_r2scan_ev": 6.64, "states_in_hse06": [{"charge": "+2", "unpaired_electrons": 0, "lowest_of_the_charges_tried_at_fermi_levels": "below 3.57 eV", "formation_energy_in_hse06_ev": -1.41, "formation_energy_in_r2scan_ev": 0.34, "correction_included_in_hse06_ev": 0.21, "O_atoms_that_moved_over_1.2_angstrom_and_may_have_moved_the_defect": 1, "unpaired_electrons_tried_in_either_method": [0], "starts": {"HSE06": 1, "r²SCAN": 9}, "largest_force_ev_per_angstrom": 0.01, "relaxed_positions_of_atoms_that_moved_over_0.15_angstrom": {"Al4": [3.17, 5.46, 9.22], "Al5": [2.05, 6.2, 5.34], "Al6": [3.84, 1.61, 3.79], "Al9": [5.01, 5.04, 1.08], "O21": [3.37, 7.23, 6.06], "O22": [1.51, 4.63, 5.93], "O24": [4.43, 4.39, 10.06], "O33": [3.58, 7.16, 9.5], "O36": [5.23, 4.14, 2.57], "O42": [1.42, 5.21, 9.46], "O46": [3.14, 2.15, 2.2], "O51": [0.9, 3.47, 1.32], "O53": [2.27, 5.95, 3.63], "O55": [9.19, 2.98, 7.17], "O59": [3.04, 5.18, 1.3], "O62": [6.41, 6.04, 5.2], "O66": [1.02, 2.66, 7.32], "O67": [3.47, 1.21, 5.52], "O72": [0.51, 3.73, 3.72], "O75": [3.38, 3.35, 4.51], "O86": [3.63, 4.7, 7.6], "O87": [5.69, 11.32, 8.58], "Zr91": [10.51, 3.45, 5.46], "Zr93": [5.72, 4.85, 6.87], "Zr98": [5.3, 8.2, 8.8], "Zr100": [2.39, 3.96, 2.74], "Zr106": [4.43, 2.46, 9.36], "Zr109": [2.9, 3.04, 6.47]}}, {"charge": "+1", "unpaired_electrons": 1, "carriers": "on or beside the defect", "lowest_of_the_charges_tried_at_fermi_levels": "above 3.57 eV and below 4.11 eV", "formation_energy_in_hse06_ev": 2.15, "formation_energy_in_r2scan_ev": 3.12, "correction_included_in_hse06_ev": 0.03, "O_atoms_that_moved_over_1.2_angstrom_and_may_have_moved_the_defect": 1, "atoms_with_most_spin": [{"atom": "Zr93", "spin": 0.41, "from_where_the_vacancy_was_made_angstrom": 2.1, "bonds": "O at 1.99, O at 2.07, O at 2.08, O at 2.12, O at 2.15 Å"}, {"atom": "Zr109", "spin": 0.28, "from_where_the_vacancy_was_made_angstrom": 2.0, "bonds": "O at 2.11, O at 2.16, O at 2.17, O at 2.19, O at 2.19, O at 2.30, O at 2.33 Å"}], "unpaired_electrons_tried_in_either_method": [1], "starts": {"HSE06": 1, "r²SCAN": 21}, "largest_force_ev_per_angstrom": 0.048, "relaxed_positions_of_atoms_that_moved_over_0.15_angstrom": {"Al5": [2.1, 6.19, 5.33], "Al6": [3.82, 1.62, 3.78], "Al13": [9.98, 7.35, 6.28], "O21": [3.39, 7.24, 6.07], "O22": [1.6, 4.65, 5.99], "O46": [3.24, 2.19, 2.13], "O53": [2.33, 5.93, 3.61], "O59": [2.88, 5.22, 1.18], "O66": [1.03, 2.66, 7.33], "O67": [3.59, 1.22, 5.55], "O72": [0.51, 3.82, 3.71], "O75": [3.22, 3.26, 4.44], "Zr91": [10.6, 3.46, 5.48], "Zr100": [2.36, 3.94, 2.69], "Zr109": [3.01, 3.06, 6.54]}}, {"charge": "0", "unpaired_electrons": 0, "carriers": "on or beside the defect", "lowest_of_the_charges_tried_at_fermi_levels": "above 4.11 eV and below 4.53 eV", "formation_energy_in_hse06_ev": 6.26, "formation_energy_in_r2scan_ev": 6.49, "O_atoms_that_moved_over_1.2_angstrom_and_may_have_moved_the_defect": 1, "other_minima": [{"uncorrected_energy_over_this_in_hse06_ev": 0.19, "unpaired_electrons": 0}, {"uncorrected_energy_over_this_in_hse06_ev": 0.59, "unpaired_electrons": 2}], "unpaired_electrons_tried_in_either_method": [0, 2], "starts": {"HSE06": 3, "r²SCAN": 33}, "largest_force_ev_per_angstrom": 0.027, "relaxed_positions_of_atoms_that_moved_over_0.15_angstrom": {"Al5": [2.17, 6.1, 5.39], "Al6": [3.8, 1.61, 3.75], "O21": [3.4, 7.27, 6.07], "O22": [1.54, 4.57, 6.02], "O44": [9.26, 5.14, 5.79], "O46": [3.26, 2.19, 2.08], "O53": [2.36, 5.9, 3.65], "O67": [3.7, 1.24, 5.55], "O72": [0.44, 3.95, 3.66], "O75": [3.03, 3.15, 4.4], "Zr91": [10.54, 3.49, 5.41], "Zr100": [2.31, 3.92, 2.65], "Zr109": [3.09, 3.09, 6.5]}}, {"charge": "−1", "unpaired_electrons": 1, "carriers": "on or beside the defect", "lowest_of_the_charges_tried_at_fermi_levels": "above 4.53 eV", "formation_energy_in_hse06_ev": 10.79, "formation_energy_in_r2scan_ev": 10.26, "correction_included_in_hse06_ev": 0.17, "O_atoms_that_moved_over_1.2_angstrom_and_may_have_moved_the_defect": 1, "shortest_new_or_shortened_unbridged_contacts_between_the_films_cations": ["Al7–Zr104 at 3.29 Å"], "atoms_with_most_spin": [{"atom": "Zr104", "spin": 0.48, "from_where_the_vacancy_was_made_angstrom": 3.4, "bonds": "O at 2.11, O at 2.14, O at 2.17, O at 2.18, O at 2.33, O at 2.38, Al at 3.29, Al at 3.41 Å"}, {"atom": "Zr93", "spin": 0.16, "from_where_the_vacancy_was_made_angstrom": 2.0, "bonds": "O at 2.02, O at 2.02, O at 2.06, O at 2.13, O at 2.20, O at 2.26 Å"}], "unpaired_electrons_tried_in_either_method": [1], "starts": {"HSE06": 1, "r²SCAN": 38}, "largest_force_ev_per_angstrom": 0.04, "relaxed_positions_of_atoms_that_moved_over_0.15_angstrom": {"Al7": [2.37, 8.28, 7.01], "O21": [3.81, 4.72, 5.83]}}, {"charge": "−2", "unpaired_electrons": 0, "carriers": "on or beside the defect", "formation_energy_in_hse06_ev": 15.86, "formation_energy_in_r2scan_ev": 14.45, "correction_included_in_hse06_ev": 0.57, "O_atoms_that_moved_over_1.2_angstrom_and_may_have_moved_the_defect": 2, "shortest_new_or_shortened_unbridged_contacts_between_the_films_cations": ["Al7–Zr104 at 3.14 Å"], "unpaired_electrons_tried_in_either_method": [0], "starts": {"HSE06": 1, "r²SCAN": 38}, "largest_force_ev_per_angstrom": 0.03, "relaxed_positions_of_atoms_that_moved_over_0.15_angstrom": {"Al5": [2.31, 5.98, 5.29], "Al6": [3.83, 1.6, 3.72], "Al7": [2.45, 8.34, 6.97], "Al13": [10.2, 7.33, 6.24], "O21": [4.04, 5.9, 5.53], "O22": [1.56, 4.51, 5.98], "O23": [5.17, 2.75, 7.44], "O30": [9.69, 5.12, 0.99], "O32": [1.22, 7.19, 6.08], "O46": [3.28, 2.17, 2.04], "O53": [2.18, 5.89, 3.53], "O59": [2.86, 5.22, 1.14], "O62": [6.61, 6.09, 5.28], "O66": [1.0, 2.65, 7.81], "O67": [3.73, 1.23, 5.5], "O72": [0.45, 3.83, 3.66], "O75": [3.1, 3.18, 4.33], "O76": [3.53, 9.31, 8.39], "O82": [5.5, 6.57, 7.66], "O86": [3.43, 4.29, 8.33], "Zr91": [10.56, 3.45, 5.42], "Zr93": [5.47, 4.81, 6.63], "Zr100": [2.3, 3.9, 2.59], "Zr104": [5.17, 7.73, 5.52], "Zr109": [3.09, 3.02, 6.44]}}]}